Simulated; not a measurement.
{"formula": "K2TiSi3O9·H2O", "space_group": "P2_12_12_1", "property": "relaxed structure and formation energy", "method": {"name": "r²SCAN", "program": "dft", "known_error": "On oxides and halides in our tests, it missed measured formation enthalpies by 0.07 eV per atom and volumes by 1% on average. Its competing phases and elements may have used any of our builds. Put on one zero, their energies agreed within 0.13 meV per atom in nine of ten, but about one magnetic run in fifty ended in another state."}, "notes": ["The hull is built from a list of measured and predicted phases of these elements, in the same method. Most of those were relaxed by a learned potential and then loosely by DFT, which in a few left the potential's cell as it was.", "In our tests the cohesive energies of 22 transition metals missed by 0.4 eV per atom on average, and a compound carries its elements' errors in proportion.", "A label such as K1 counts that element's sites, in the structure's order.", "Our list of phases has no other structure of this formula, so none was compared.", "In a wide-gap oxide of Ti, V, Nb, Ta, Mo or W, the gap in r²SCAN is typically 0 to 15% below the measured edge of absorption, by our tests."], "structure": {"cell": {"a": 7.14, "b": 9.902, "c": 12.958}, "sites": [["K", "4a", 0.1397, 0.2103, 0.3669], ["K", "4a", 0.2032, 0.066, 0.0784], ["Ti", "4a", 0.2393, 0.5452, 0.2897], ["H", "4a", 0.0314, 0.1527, 0.6195], ["H", "4a", 0.1677, 0.2711, 0.5966], ["Si", "4a", 0.0035, 0.1812, 0.827], ["Si", "4a", 0.0848, 0.859, 0.3329], ["Si", "4a", 0.2298, 0.4632, 0.0468], ["O", "4a", 0.0072, 0.4419, 0.261], ["O", "4a", 0.0157, 0.4036, 0.058], ["O", "4a", 0.0494, 0.3388, 0.8108], ["O", "4a", 0.0727, 0.699, 0.3128], ["O", "4a", 0.1053, 0.6175, 0.7703], ["O", "4a", 0.1256, 0.183, 0.5695], ["O", "4a", 0.1292, 0.6649, 0.5708], ["O", "4a", 0.1963, 0.096, 0.8508], ["O", "4a", 0.2255, 0.4841, 0.4328], ["O", "4a", 0.245, 0.4245, 0.6368]], "relaxed_in": "r²SCAN", "before_relaxation": {"source": "a measured one from the Crystallography Open Database", "space_group": "P2_12_12_1", "cell": {"a": 7.154, "b": 9.941, "c": 12.946}, "sites": [["K", "4a", 0.1518, 0.206, 0.3653], ["K", "4a", 0.2047, 0.0673, 0.0788], ["Ti", "4a", 0.2409, 0.546, 0.2884], ["H", "4a", 0.026, 0.153, 0.603], ["H", "4a", 0.158, 0.27, 0.591], ["Si", "4a", 0.0069, 0.1793, 0.8267], ["Si", "4a", 0.0814, 0.8572, 0.3316], ["Si", "4a", 0.2313, 0.4621, 0.0466], ["O", "4a", 0.0109, 0.4401, 0.2617], ["O", "4a", 0.0201, 0.3989, 0.0587], ["O", "4a", 0.0493, 0.3365, 0.8089], ["O", "4a", 0.0723, 0.698, 0.3104], ["O", "4a", 0.1025, 0.614, 0.7699], ["O", "4a", 0.1244, 0.183, 0.5657], ["O", "4a", 0.1235, 0.6628, 0.5706], ["O", "4a", 0.2008, 0.0959, 0.8499], ["O", "4a", 0.2292, 0.4862, 0.4319], ["O", "4a", 0.2447, 0.4247, 0.6357]]}}, "values": {"formation_energy_eV_per_atom": -2.655, "energy_above_hull_meV_per_atom": 0, "cohesive_energy_eV_per_atom": 5.63, "band_gap_eV": 4.03, "gap_is_direct": false, "least_direct_gap_eV": 4.05, "density_g_per_cm3": 2.7, "volume_Å3_per_atom": 12.72, "magnetic_order": "none", "dimensions_of_bonding": 3, "is_polar": false, "nearest_neighbours_Å": {"H–O": 0.98, "Si–O": 1.6, "Ti–O": 1.92, "K–O": 2.64}, "neighbours": {"K1": "9 O at 2.64 to 3.38 Å [2 more O at 3.72 to 3.75 Å]", "K2": "9 O at 2.75 to 3.21 Å [1 more O at 3.61 Å]", "Ti": "6 O at 1.92 to 2.01 Å [TiO₆ octahedron, angles 84 to 95°]", "H1": "1 O at 0.98 Å, facing 1 O at 1.76 Å (O–H···O 167°)", "H2": "1 O at 0.99 Å, facing 1 O at 1.70 Å (O–H···O 177°)", "Si1, Si2 and Si3": "4 O at 1.60 to 1.65 Å [SiO₄ tetrahedron, angles 103 to 115°]", "O1 and O4": "1 Si at 1.61 Å, 1 Ti at 1.96 to 1.98 Å (Si–O–Ti 138 to 139°) and 2 K at 2.76 to 2.85 Å", "O2": "2 Si at 1.64 and 1.65 Å (125° apart) and 1 K at 2.86 Å", "O3, O5 and O10": "1 Si at 1.61 to 1.62 Å, 1 Ti at 1.92 to 2.01 Å (Si–O–Ti 127 to 140°) and 1 K at 2.79 to 3.12 Å", "O6": "2 H at 0.98 and 0.99 Å (104° apart) and 2 K at 2.64 and 2.75 Å (K–O–K 97°)", "O7 and O8": "2 Si at 1.64 to 1.65 Å (126 to 129° apart) and 2 K at 2.92 to 3.26 Å", "O9": "1 Si at 1.60 Å, 1 Ti at 1.95 Å (Si–O–Ti 140°) and 2 K at 2.91 and 3.17 Å"}, "shortest_distances_of_other_pairs_Å": {"Si–Si": 2.92, "Ti–Si": 3.25, "K–Si": 3.38, "K–Ti": 3.54}, "lowest_mixture_of_other_formulas": [{"formula": "K2TiSi3O9", "space_group": "P6_3/m", "share_of_atoms": 0.833, "formation_energy_eV_per_atom": -2.968, "structure_is_from": "the Materials Project"}, {"formula": "H2O", "space_group": "Cmc2_1", "share_of_atoms": 0.167, "formation_energy_eV_per_atom": -1.045, "structure_is_from": "the Materials Project"}], "energy_above_that_mixture_meV_per_atom": -7}, "measured": ["Measured at an unlisted temperature: a = 7.154 Å, b = 9.941 Å and c = 12.946 Å (Zou and Dadachov, Acta Crystallographica C, 2000; COD 2011157). The relaxed volume is 0.5% smaller. In the measured cell, the relaxed fractional coordinates put every atom but H within 0.10 Å of its measured place, and every H within 0.22 Å. A measured place of H is often rough, above all where it was found with X-rays, which hardly see H and put it too near the atom that it is bonded to.", "Measured: density 2.701 g/cm³ (powder, calculated from X-ray cell, X-ray diffraction).", "Measured: volume 12.79 Å³/atom (293 K, diffraction)."], "notes_on_the_results": {"notes": ["DFT reaches this structure both by itself and after a learned potential has taken the relaxation's first steps. No distortion of lower symmetry was looked for, except any that an order of spins or orbitals brings, so the crystal may be unstable against one.", "Through its 6 O, Ti shares corners with 6 Si. Through its 4 O, each Si shares corners with 2 Ti and 2 Si (Si–O–Si 125 to 129°). That count leaves out K.", "The formation energy is relative to bcc K, ω-Ti (lower in r²SCAN than its usual form), H₂ molecules, diamond Si and O₂ molecules.", "The relaxed crystal is itself among the listed phases, one from the Materials Project, and the Materials Project or the COD lists a sample in its space group.", "No moments survive from a start with parallel spins.", "The band gap is indirect, from a point near k = (0.42, 0, 0) to Γ. The least direct gap lies at a point near k = (0.42, 0.11, 0). Here k is in the reciprocal axes of the conventional cell."]}, "run_times": {"relaxation_and_ground_state": ["The learned potential PET-MAD, first guess at the structure, which DFT may not use (72 atoms): 26 s on 4 vCPUs (AMD EPYC).", "r²SCAN single point, 3 runs (72 atoms): from 24 s (12 k-points, spin-polarised) to 30 s (54 k-points) on 16 vCPUs (AMD EPYC), summing to 78 s.", "r²SCAN relaxation, 2 runs (72 atoms, 6 steps): 22 s (8 k-points) and 31 s (12 k-points) on 16 vCPUs (AMD EPYC).", "r²SCAN single point with band energies, 3 runs (72 atoms, 12 k-points): from 23 s (bands at 7 k-points) to 72 s (bands at 48 k-points) on 16 vCPUs (AMD EPYC), summing to 2.2 min.", "Together these used 72 vCPU-minutes."]}}